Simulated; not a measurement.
{"formula": "Ba2Pd7In12", "space_group": "P-6", "property": "relaxed structure and formation energy", "method": {"name": "r²SCAN", "program": "dft", "known_error": "On alloys and other crystals with few anions or none in our tests, it missed measured formation enthalpies by 0.05 eV per atom and volumes by 1.5% on average. Its competing phases and elements may have used any of our builds. Put on one zero, their energies agreed within 0.13 meV per atom in nine of ten, but about one magnetic run in fifty ended in another state."}, "notes": ["A learned potential took the relaxation's first steps, and DFT finished it. No distortion of lower symmetry was looked for, except any that an order of spins or orbitals brings, so the crystal may be unstable against one.", "The hull is built from a list of measured and predicted phases of these elements, in the same method. Most of those were relaxed by a learned potential and then loosely by DFT, which in a few left the potential's cell as it was.", "In our tests the cohesive energies of 22 transition metals missed by 0.4 eV per atom on average, and a compound carries its elements' errors in proportion.", "The states at the Fermi level are averaged over about 0.1 eV.", "A label such as Ba1 counts that element's sites, in the structure's order.", "The formation energy is relative to bcc Ba, fcc Pd (ferromagnetic in r²SCAN, unlike the real metal; the moments lower that metal by about 10 meV per Pd atom) and tetragonal In.", "Our list of phases has no other structure of this formula, so none was compared."], "structure": {"cell": {"a": 10.977, "c": 4.464}, "sites": [["Ba", "1a", 0, 0, 0], ["Ba", "1d", "1/3", "2/3", 0.5], ["Pd", "1e", "2/3", "1/3", 0], ["Pd", "3j", 0.0283, 0.4504, 0], ["Pd", "3k", 0.2534, 0.2386, 0.5], ["In", "3j", 0.1364, 0.7414, 0], ["In", "3j", 0.3784, 0.1959, 0], ["In", "3k", 0.0272, 0.2815, 0.5], ["In", "3k", 0.5453, 0.4212, 0.5]], "relaxed_in": "r²SCAN", "before_relaxation": {"source": "a calculated one from the Alexandria database", "space_group": "P-6", "cell": {"a": 11.085, "c": 4.502}, "sites": [["Ba", "1a", 0, 0, 0], ["Ba", "1d", "1/3", "2/3", 0.5], ["Pd", "1e", "2/3", "1/3", 0], ["Pd", "3j", 0.0299, 0.4494, 0], ["Pd", "3k", 0.2533, 0.2375, 0.5], ["In", "3j", 0.1365, 0.7393, 0], ["In", "3j", 0.378, 0.1958, 0], ["In", "3k", 0.0278, 0.28, 0.5], ["In", "3k", 0.5455, 0.4218, 0.5]]}}, "values": {"formation_energy_eV_per_atom": -0.576, "energy_above_hull_meV_per_atom": 26, "cohesive_energy_eV_per_atom": 3.51, "band_gap_eV": 0.0, "states_at_fermi_level_per_eV_per_atom": 0.37, "unenhanced_sommerfeld_coefficient_mJ_per_K2_per_mol_of_atoms": 0.87, "density_g_per_cm3": 8.55, "volume_Å3_per_atom": 22.18, "magnetic_order": "none", "dimensions_of_bonding": 3, "is_polar": false, "nearest_neighbours_Å": {"Pd–In": 2.73, "Ba–In": 3.48, "Ba–Pd": 3.51}, "neighbours": {"Ba1": "6 Pd at 3.51 Å and 12 In (3 at 3.60, 6 at 3.70 and 3 at 3.81 Å)", "Ba2": "9 In (6 at 3.48 and 3 at 3.87 Å) and 6 Pd at 3.73 Å", "Pd1": "9 In (3 at 2.74 and 6 at 3.00 Å) [tricapped trigonal prism]", "Pd2": "7 In at 2.73 to 2.90 Å, 1 Pd at 3.51 Å and 2 Ba at 3.73 Å [1 more In at 3.64 Å]", "Pd3": "7 In at 2.75 to 2.92 Å and 2 Ba at 3.51 Å", "In1": "4 Pd (3 at 2.80 and 1 at 2.88 Å), 3 In (1 at 3.06 and 2 at 3.13 Å) and 3 Ba (2 at 3.48 and 1 at 3.81 Å) [2 more In at 3.75 Å]", "In2": "4 Pd (1 at 2.73, 1 at 2.74 and 2 at 2.78 Å), 7 In at 3.06 to 3.49 Å and 1 Ba at 3.60 Å", "In3": "4 Pd (1 at 2.75, 2 at 2.90 and 1 at 2.92 Å), 5 In (2 at 3.08, 1 at 3.09 and 2 at 3.13 Å) and 3 Ba (2 at 3.70 and 1 at 3.87 Å)", "In4": "5 Pd (3 at 2.80 and 2 at 3.00 Å) and 7 In at 3.09 to 3.49 Å"}, "lowest_mixture_of_other_formulas": [{"formula": "Pd2In3", "space_group": "P-3m1", "share_of_atoms": 0.556, "formation_energy_eV_per_atom": -0.556, "structure_is_from": "the Materials Project"}, {"formula": "BaPdIn2", "space_group": "Cmcm", "share_of_atoms": 0.318, "formation_energy_eV_per_atom": -0.685, "structure_is_from": "the Materials Project"}, {"formula": "BaPd2In5", "space_group": "Immm", "share_of_atoms": 0.127, "formation_energy_eV_per_atom": -0.594, "structure_is_from": "Alexandria"}], "energy_above_that_mixture_meV_per_atom": 26}, "notes_on_the_results": {"notes": ["No lower state came from starting with parallel spins."]}, "run_times": {"relaxation_and_ground_state": ["The learned potential PET-MAD, first guess at the structure, which DFT may not use (21 atoms): 16 s on 4 vCPUs (AMD EPYC).", "r²SCAN single point (21 atoms, 45 k-points, spin-polarised): 80 s on 4 vCPUs (Intel Xeon).", "r²SCAN single point, 4 runs (21 atoms): from 19 s (128 k-points, light settings) to 53 s (128 k-points, spin-polarised, light settings) on 16 vCPUs (Intel Xeon), summing to 2.4 min.", "r²SCAN relaxation (21 atoms, 128 k-points, 6 steps): 73 s on 16 vCPUs (Intel Xeon).", "r²SCAN single point with band energies (21 atoms, 144 k-points, bands at 78 k-points): 49 s on 16 vCPUs (Intel Xeon).", "Together these used 77 vCPU-minutes."]}}